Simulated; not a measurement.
{"formula": "TaVIrPt", "space_group": "Pmmm", "property": "optical response and colour of a metal", "method": {"name": "r²SCAN", "program": "dft", "known_error": "In our tests on 21 metals, its reflectance near 633 nm missed the measured one by 4 percentage points in the median, but by 19 to 28 in copper, TiN and AuAl₂, and in an earlier test by 38 in VN."}, "notes": ["The spectrum is that of independent particles, without local fields or spin–orbit coupling. The free electrons' damping isn't calculated, but taken as 0.1 eV. The transitions between bands are smeared by 0.1 eV, and their lifetimes, which would smooth peaks and dips, are left out.", "A reflectance is a flat surface's at normal incidence, and the colour is that of its mirror reflection in daylight. They and ε are means over polarisations. The film is free-standing and has that mean ε, and the sunlight is AM1.5G. The sphere is far smaller than the wavelength, and a value for a range is a mean over photon energy.", "These are the figures of the magnetic order that is given, and can change much with that order. The plasma energy and colour can be far off if the moments are false.", "The lowest plasmon is taken as the first energy at which ε₁ rises through zero with an ε₂ under 2, or under 5 if that zero is sharp. The strongest peak of energy loss can lie far higher. Over 8 eV ε₁ often grazes zero, so the plasmon can be many eV wide, and another zero could have counted. Its energy hasn't been tested against measurement."], "caution": "The crystal's structure or ground state is in some doubt; see the notes after the results.", "structure": {"cell": {"a": 3.902, "b": 3.88, "c": 3.975}, "sites": [["Ta", "1a", 0, 0, 0], ["V", "1d", 0.5, 0, 0.5], ["Ir", "1f", 0.5, 0.5, 0], ["Pt", "1g", 0, 0.5, 0.5]], "relaxed_in": "r²SCAN", "starting_structure": "a calculated one from the Alexandria database"}, "values": {"unscreened_plasma_energy_of_free_electrons_eV": 4.61, "least_unscreened_plasma_energy_over_polarisations_eV": 4.34, "polarisation_of_plasmon_and_onset": "along b", "lowest_plasmon_eV": 14.31, "interband_onset_eV": null, "reflectance_percent": {"450 nm": 55, "550 nm": 56, "633 nm": 54, "650 nm": 55}, "permittivity_at_633_nm": {"ε1": 7.9, "ε2": 26}, "interband_ε2": {"0.5 eV": 58, "0.75 eV": 35, "1 eV": 32, "1.25 eV": 27, "1.5 eV": 28, "2 eV": 26, "3 eV": 23, "5 eV": 13}, "colour_CIELAB": {"L*": 80, "a*": -2, "b*": 0, "C*": 2}, "sunlight_absorbed_by_an_opaque_piece_percent": 41, "daylight_through_a_10_nm_film_percent": 15, "width_of_hyperbolic_range_eV": 0.0, "absorption_of_a_small_sphere_in_water_um2_per_um3": {"400 to 700 nm": 9.3, "700 to 1350 nm": 4.5}, "mean_interband_ε2_from_800_to_2500_nm": 34}, "ground_state": {"method": "r²SCAN", "program": "dft", "energy_above_hull_meV_per_atom": 25, "magnetic_order": "antiferromagnetic"}, "notes_on_the_results": {"notes": ["The free electrons' plasma energy is 4.61 eV (4.3 along a, 5.0 along b and 4.5 along c). The plasmon is given for light polarised along b, where the crystal conducts best. That polarisation's ε₁ first rises through zero at 1.36 eV, but with an ε₂ of 16 that is too damped to count as a plasmon. The lowest zero that is sharp, or has little loss, is the plasmon at 14.31 eV.", "For light polarised along b, the ε₂ of the transitions between bands is already over 1 at 0.3 eV, the lowest energy that is looked at, so no onset is given. A clear window, in which it stays under 1 just above the plasmon, is looked for only where the plasmon lies under 5 eV.", "At 633 nm, by axis, ε is 12 + 28i along a, 11 + 20i along b and 1.4 + 32i along c. Depending on the polarisation, it reflects 55% along a, 49% along b and 60% along c, a contrast of 12 points by the unrounded values.", "The absorption of a small sphere of it in water has no strong, clear peak between 0.5 and 5 eV, but rises to 42 μm² per μm³ by 5 eV. The sphere's plasmon needs ε₁ near −3.5 and a small ε₂.", "From 2.95 eV to 4.52 eV, ε₁ is negative for one polarisation and positive for another, and that is the widest of several such stretches. But to count as hyperbolic it has to be larger in size than ε₂ in both, and no such range is 0.05 eV wide. Within that stretch it comes nearest at 3.93 eV, where ε is −4.5 + 20i along a, 4.7 + 18i along b and −4.7 + 18i along c.", "The remaining notes are on the crystal's structure and ground state.", "Only some starts reach its moments, and DFT often gives such a metal moments that the real one lacks, so this one's may not be real."]}, "run_times": {"this_property": ["r²SCAN single point with independent-particle optics (8 atoms, 1,728 k-points, 141 bands, k·p interpolation between the k-points, spin-polarised): 2.5 min on 16 vCPUs (AMD EPYC)."]}}